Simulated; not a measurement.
{"formula": "Mn2FeNbO6", "space_group": "R3", "property": "lattice thermal conductivity", "of": {"temperature_K": 300}, "method": {"name": "the phonons' Boltzmann equation with three-phonon, four-phonon and isotope scattering but none by spins, and wave-like tunnelling between branches, on forces from r²SCAN+U", "program": "The DFT code, phono3py 4.13 and FourPhonon 1.3, with our own scripts for the force constants", "known_error": "In our test of r²SCAN near 300 K on 44 crystals that are bonded in three dimensions, it lay typically 13% above single crystals' measured values and 50% above polycrystals', and one in ten was off by a factor of 2. None of those was a metal or a magnet, or held hydrogen."}, "notes": ["The crystal is taken as perfectly ordered, and any mixing of its elements on one kind of site, as in a solid solution, would usually lower the conductivity, and greatly if their masses differ widely.", "The conductivity is a mean over directions, for the perfect lattice as it is at 0 K, whether or not that survives to this temperature.", "The force constants were fitted to the forces in 70 randomly displaced supercells, with Born charges found by perturbation theory with PBEsol+U, on the crystal as relaxed in that, with a U of 3.5 eV on Fe and 3.9 eV on Mn.", "The forces are those of the antiferromagnetic state that was calculated, at 0 K. Heat that the spins carry is left out, and so is their scattering of phonons. That scattering would lower the lattice's part, above all where the spins are disordered. In our test at 300 K, MnF₂, MnO and MnTe, and NiO and Fe₂O₃ with a U, came out at 0.7 to 1.4 times their measured conductivities, but Cr₂O₃ at 3.4 times.", "The strongest bonds set the cubic forces' share, which says little of a loosely held atom.", "The carriers' medians are weighted by the heat that each mode carries, and that of the free path needn't be the product of the other two. These medians follow whichever modes still carry the heat, so more scattering can raise them.", "Branches are counted from the lowest at each wavevector.", "The phonons' mesh has 1,089 wavevectors, and a listed mode's share of the heat is that of all its equivalent wavevectors together. The modes nearest Γ also stand for the longer waves that the mesh misses, so their shares, and those of the lowest frequencies, depend on the mesh.", "Tunnelling between branches is in the conductivity, and is left out of the shares of the heat and of the medians.", "An element's sites are numbered in the order in which the structure lists them.", "The heat capacity and the diffusivity too are the vibrations' alone.", "Wavevectors q are in the reciprocal axes of the conventional cell.", "The remaining notes are on the crystal's structure and ground state.", "A non-collinear magnetic order, of which none was calculated, may be lower.", "In our tests on oxides, the gap in r²SCAN with a U missed measured ones by 0.5 eV on average, and was about as often too wide as too narrow.", "r²SCAN+U can choose the wrong magnetic order, or give one to a crystal that really has none."], "values": {"conductivity_W_per_m_K": 5.1, "conductivity_by_axis_W_per_m_K": {"a": 5.2, "b": 5.2, "c": 4.9}, "isotopically_pure_conductivity_W_per_m_K": 5.1, "conductivity_in_100_nm_grains_W_per_m_K": 3.5, "conductivity_by_axis_within_one_100_nm_grain_W_per_m_K": {"a": 3.7, "b": 3.7, "c": 3.2}, "frequency_below_which_heat_is_carried_in_100_nm_grains_cm-1": {"50%": 85, "90%": 198}, "percent_of_heat_by_the_lowest_three_branches_in_100_nm_grains": 71, "lattice_thermal_diffusivity_mm2_per_s": 1.7, "isochoric_heat_capacity_MJ_per_m3_K": 2.95, "heat_carriers": {"median_free_path_nm": 33, "median_speed_km_per_s": 3.5, "median_lifetime_ps": 8.0, "percent_of_heat_capacity_that_carries_half_the_heat": 0.44}, "frequency_below_which_heat_is_carried_cm-1": {"50%": 70, "90%": 178}, "percent_of_heat_by_frequency_cm-1": {"0 to 25": 7, "25 to 50": 26, "50 to 75": 24, "75 to 100": 15, "100 to 125": 7, "125 to 150": 4, "150 to 175": 4, "175 to 200": 5, "200 to 225": 1, "225 to 250": 1, "over 250": 4}, "percent_of_heat_by_branch": {"1": 18, "2": 32, "3": 31, "4": 2, "5": 3, "6": 2, "7 to 30": 12}, "modes_that_carry_the_most_heat": [{"branch": 3, "at": "q = (1/11, 0, 0)", "equivalent_wavevectors": 6, "frequency_cm-1": 49, "speed_km_per_s": 7.3, "lifetime_ps": 26, "percent_of_heat": 9.8}, {"branch": 3, "at": "q = (0, 0, 1/3)", "equivalent_wavevectors": 2, "frequency_cm-1": 54, "speed_km_per_s": 6.6, "lifetime_ps": 37, "percent_of_heat": 5.3}, {"branch": 2, "at": "q = (1/11, 0, 0)", "equivalent_wavevectors": 6, "frequency_cm-1": 25, "speed_km_per_s": 3.7, "lifetime_ps": 45, "percent_of_heat": 4.3}, {"branch": 2, "at": "q = (1/11, 0, 1/3)", "equivalent_wavevectors": 6, "frequency_cm-1": 38, "speed_km_per_s": 3.6, "lifetime_ps": 46, "percent_of_heat": 4.3}, {"branch": 3, "at": "q = (1/11, 0, 1/3)", "equivalent_wavevectors": 6, "frequency_cm-1": 72, "speed_km_per_s": 6.7, "lifetime_ps": 9.5, "percent_of_heat": 3.1}, {"branch": 2, "at": "q = (0, 1/11, 1/3)", "equivalent_wavevectors": 6, "frequency_cm-1": 39, "speed_km_per_s": 3.6, "lifetime_ps": 29, "percent_of_heat": 2.7}, {"branch": 1, "at": "q = (0, 1/11, 1/3)", "equivalent_wavevectors": 6, "frequency_cm-1": 37, "speed_km_per_s": 3.6, "lifetime_ps": 27, "percent_of_heat": 2.5}, {"branch": 3, "at": "q = (0, 1/11, 1/3)", "equivalent_wavevectors": 6, "frequency_cm-1": 70, "speed_km_per_s": 6.5, "lifetime_ps": 8.1, "percent_of_heat": 2.5}], "heat_capacity_weighted_anharmonic_linewidth_percent_of_frequency": 3.1, "cubic_forces_at_classical_thermal_displacements_percent_of_harmonic": 16, "four_phonon_percent_of_heat_carrying_phonons_scattering": 6, "tunnelling_percent_of_conductivity": 10}, "structure": {"cell": {"a": 5.263, "c": 13.979}, "sites": [["Mn", "3a", 0, 0, 0], ["Mn", "3a", 0, 0, 0.4939], ["Fe", "3a", 0, 0, 0.719], ["Nb", "3a", 0, 0, 0.2156], ["O", "9b", 0.0491, 0.3416, 0.2804], ["O", "9b", 0.0529, 0.7011, 0.7816]], "relaxed_in": "r²SCAN+U (U = 1.7 eV on Mn and 2.5 eV on Fe)", "starting_structure": "a calculated one from the Materials Project"}, "ground_state": {"method": "r²SCAN+U", "program": "dft", "energy_above_hull_meV_per_atom": 36, "magnetic_order": "antiferromagnetic"}, "notes_on_the_results": {"notes": ["The conductivity would be 6% higher without four-phonon scattering, and unchanged in the relaxation-time approximation.", "Our own correction for the longest sound waves, which phono3py's mesh samples poorly, gives 15% of the conductivity.", "The grains' walls are taken to scatter every phonon. The conductivity in grains includes 0.50 W/(m K) of tunnelling, which was calculated again with the walls' scattering added to the modes' widths. The values by axis within one grain include tunnelling.", "Tunnelling isn't calculated again for the mean values without four-phonon scattering and with one isotope of each element, but is held at 0.49 W/(m K).", "By the fitted force constants, the lowest optical mode at Γ is 138 cm⁻¹, moving the atoms mostly along c, with 81% of its kinetic energy on Mn (72% on Mn2) and 14% on Nb; and the lowest mode of the waves that double the cell, at q = (0, 1/2, 1), is 99 cm⁻¹, with 46% of its kinetic energy on Mn (24% on Mn1 and 22% on Mn2), 32% on Nb and 16% on O. A mode can be low because its atoms are heavy, so these shares needn't show which atom is held most loosely.", "A separate calculation of its harmonic spectrum, by frozen waves, found no imaginary mode at its own wavevectors."]}, "run_times": {"this_property": ["Drawing of randomly displaced supercells: 3 s on 4 vCPUs (AMD EPYC).", "r²SCAN+U single point, 74 runs (spin-polarised): from 16 s (60 atoms, 2×2×2 k-mesh) to 96 s (100 atoms, 16 k-points) on 16 vCPUs, summing to 51 min.", "PBEsol+U single point (20 atoms, 49 k-points, spin-polarised): 9 s on 4 vCPUs (AMD EPYC).", "PBEsol+U single point (20 atoms, 196 k-points, spin-polarised): 16 s on 16 vCPUs (AMD EPYC).", "PBEsol+U relaxation (20 atoms, 49 k-points, spin-polarised, 6 steps): 12 s on 16 vCPUs (AMD EPYC).", "PBEsol+U single point with band energies, 2 runs (20 atoms, 196 k-points, spin-polarised): 19 s (bands at 47 k-points) and 23 s (bands at 23 k-points) on 16 vCPUs (AMD EPYC).", "PBEsol+U DFPT permittivity and Born charges with their ground state (20 atoms, 64 k-points, further k-points of its own for the field's response, spin-polarised): 45 s on 16 vCPUs (AMD EPYC).", "phono3py and FourPhonon, phonon Boltzmann transport with three-phonon scattering and randomly sampled four-phonon processes, after a fit of force constants to given forces (10 atoms, 1,089 three-phonon q-points): 4.4 min on 16 vCPUs (AMD EPYC).", "Together these used 15 vCPU-hours."]}}